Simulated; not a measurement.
{"formula": "Pt2Si", "space_group": "I4/mmm", "property": "relaxed structure and ground state", "method": {"name": "r²SCAN", "program": "ABINIT 10.8.3", "in_general": "The crystal is relaxed with density functional theory in ABINIT, a plane-wave PAW code, using r²SCAN, a meta-GGA functional, with spin. DFT starts from a learned potential's guess (PET-MAD or PET-OMat) where that lies near the starting structure, and from the starting structure too where the guess goes far. A few collinear magnetic orders are tried wherever a moment survives, and the relaxation keeps the starting symmetry unless such an order lowers it. All this is at 0 K, for perfectly ordered crystals, without zero-point energy, spin–orbit coupling, a Hubbard U or long-range dispersion forces. ABINIT's PAW files are the JTH set, which was made with PBE."}, "values": {"volume_Å3_per_atom": 15.5, "density_g_per_cm3": 14.94, "formation_energy_eV_per_atom": -0.769, "band_gap_eV": 0.0, "magnetic_order": "none"}, "structure": {"cell": {"a": 3.953, "c": 5.95}, "sites": [["Pt", "4d", 0, 0.5, 0.25], ["Si", "2a", 0, 0, 0]], "relaxed_in": "r²SCAN", "starting_structure": "a measured one from the Crystallography Open Database", "before_relaxation": {"space_group": "I4/mmm", "cell": {"a": 3.948, "c": 5.963}, "sites": [["Pt", "4d", 0, 0.5, 0.25], ["Si", "2a", 0, 0, 0]]}}, "measured": ["Measured at an unlisted temperature: a = 3.948 Å and c = 5.963 Å (Zeitschrift für Metallkunde 69, 524, 1978; COD 1539010). The relaxed volume is the same."], "notes_on_the_results": {"notes": ["Relaxed Pt₂Si: space group I4/mmm, 3 atoms in the primitive cell, 15.50 Å³ per atom, 14.94 g/cm³", "Neighbours: Pt has 4 Si at 2.47 Å and 6 Pt (4 at 2.80 and 2 at 2.98 Å). Si has 8 Pt at 2.47 Å [cube]. The shortest Si–Si distance is 3.95 Å.", "Formation energy: −0.769 eV per atom, from fcc Pt (space group Fm-3m) and Si (space group Fd-3m).", "Magnetism: no moments. No lower state came from starting with parallel spins.", "Band gap (r²SCAN): none, so it is a metal. The density of states at the Fermi level, averaged over about 0.1 eV, is 0.24 per eV per atom."]}, "run_times": {"this_calculation": ["ABINIT, r²SCAN single point, 3 runs (3 atoms, light settings): from 43 s (8×8×8 k-mesh) to 91 s (8×8×8 k-mesh, spin-polarised) on 16 vCPUs, summing to 3.4 min.", "The learned potential PET-OMat, finite-difference Hessian to precondition DFT's relaxation, 2 runs (3 atoms): 7 to 9 s each on 4 vCPUs.", "ABINIT, r²SCAN relaxation, 2 runs (3 atoms): 2.5 min (432 k-points, 4 steps) and 3.4 min (2,400 k-points, 3 steps) on 16 vCPUs.", "ABINIT, r²SCAN single point with band energies (3 atoms, 10×10×10 k-mesh, bands at 215 k-points): 4.0 min on 16 vCPUs (Intel Xeon).", "Together these used 3.5 vCPU-hours."]}}